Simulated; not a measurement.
{"formula": "SrGa2Sb2", "space_group": "R-3m", "property": "plasma frequency and Fermi velocity", "method": {"name": "r²SCAN+rVV10", "program": "The DFT code and BoltzTraP2 26.3.1", "known_error": "In our tests on 28 metals, its plasma frequencies missed the measured ones by 13% in the median and were mostly too high, most of all in the magnets Fe and FeSn, at 1.7 and 2.6 times the measured."}, "caution": "Some of these results are doubtful; see the notes after them.", "values": {"plasma_frequency_eV": null, "rms_fermi_velocity_1e5_m_per_s": null, "resistivity_times_mean_free_path_1e-16_ohm_m2": null}, "structure": {"cell": {"a": 4.351, "c": 26.609}, "sites": [["Sr", "3a", 0, 0, 0], ["Ga", "6c", 0, 0, 0.4544], ["Sb", "6c", 0, 0, 0.2505]], "relaxed_in": "r²SCAN+rVV10", "starting_structure": "a calculated one, made by putting other elements into a structure from the Materials Project or the Crystallography Open Database and relaxing it with the learned potential PET-OMat"}, "ground_state": {"method": "r²SCAN+rVV10", "program": "dft", "energy_above_hull_meV_per_atom": 12, "magnetic_order": "none"}, "notes_on_the_results": {"notes": ["BoltzTraP2 interpolated the bands from 3000 irreducible k-points. The sums over the Fermi surface are at 300 K, without spin–orbit coupling. The plasma frequency is Drude's, unscreened. All electrons are taken to have one mean free path λ, which isn't calculated. Correlations that make electrons heavier are left out. The figures below failed a check, so they are only a guide, and aren't given as values.", "The plasma frequency is 0.40 eV in the ab plane and 0.61 along c, with a root mean square of 0.48. The root-mean-square velocity is 3.80 × 10⁵ m/s. On their own k-mesh, these sums have 0.017 states per eV and atom at the Fermi level.", "The resistivity times λ is 1100 × 10⁻¹⁶ Ω m² in the ab plane and 584 along c, with a harmonic mean of 860. A product of over 999 isn't given as a value, since it is only rough, and the k-mesh's noise can make it far too low.", "With under 0.02 states per eV and atom at the Fermi level the sums are unsure, since the k-meshes may miss or misjudge such small pockets of carriers.", "The remaining notes are on the crystal's structure and ground state.", "The crystal lies 12 meV per atom above another structure of this formula, one built by analogy with a form of SrGa₂As₂, in space group P2/m.", "The ground state's bands, in r²SCAN+rVV10, touch or overlap only slightly, and that functional can close a real gap."]}, "run_times": {"this_property": ["r²SCAN+rVV10 single point with band energies, 2 runs (5 atoms, 392 k-points): 14 s (bands at 66 k-points) and 18 s (bands at 144 k-points) on 4 vCPUs (AMD EPYC).", "r²SCAN+rVV10 single point with band energies, 7 runs (5 atoms, 392 k-points): from 8 s (bands at 438 k-points) to 32 s (bands at 3,000 k-points) on 16 vCPUs (AMD EPYC), summing to 91 s.", "BoltzTraP2, band interpolation and Boltzmann transport, 5 runs (5 atoms, 2 bands): from 3 s (66 irreducible k-points) to 86 s (3,000 irreducible k-points) on 4 vCPUs (AMD EPYC), summing to 1.8 min.", "Together these used 33 vCPU-minutes."]}}